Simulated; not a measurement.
{"formula": "AgAsS2", "space_group": "R-3", "property": "electronic permittivity and Born charges", "method": {"name": "HSE06 perturbation theory, with the ions held, on the structure from r²SCAN", "program": "dft", "known_error": "In our tests of HSE06 on 19 crystals without moments, the electronic permittivity was typically 2% from the measured one, and at worst 35% too low."}, "notes": ["Those differ slightly, which adds to the error of any difference between the runs, and can by itself fail a check.", "The indices and the reflectance, at normal incidence, hold well below the gap and above the vibrations, and the polarisability is by Clausius and Mossotti's relation. A single permittivity is a mean over directions, and the single index and the reflectance follow from the mean electronic permittivity. The principal indices are listed lowest first, and the birefringence is their spread.", "Tensors have x along a and y in the plane of a and b, and a Born tensor is that of the atom at its site's listed position, with a row for each direction of the field. An element's sites are numbered in the structure's order.", "The structure's stability wasn't tested in HSE06.", "The remaining notes are on the crystal's structure and ground state.", "r²SCAN puts Cu's and Ag's filled d levels too high, so such a compound's gap is typically 0.6 to 1.1 eV too narrow, and can close."], "caution": "Some of these results are doubtful; see the notes after them.", "structure": {"cell": {"a": 13.924, "c": 9.473}, "sites": [["Ag", "18f", -0.0013, 0.4144, 0.1805], ["As", "18f", 0.0443, 0.8801, 0.7995], ["S", "18f", 0.0244, 0.5839, 0.329], ["S", "18f", 0.0424, 0.8811, 0.3161]], "relaxed_in": "r²SCAN", "starting_structure": "a measured one from the Crystallography Open Database"}, "values": {"electronic_permittivity": 7.02, "refractive_index": 2.65, "principal_refractive_indices": [2.353, 2.787, 2.787], "birefringence": 0.434, "reflectance_below_the_gap": 0.204, "electronic_polarisability_Å3_per_formula_unit": 14.1, "electronic_permittivity_tensor": [[7.76, 0, 0], [0, 7.76, 0], [0, 0, 5.54]], "born_charges_e": [{"site": "Ag", "mean": 1.21, "tensor": [[1.17, -0.11, 0.11], [0.03, 1.36, -0.02], [-0.1, 0.01, 1.11]]}, {"site": "As", "mean": 2.0, "tensor": [[2.8, 0.19, 0.6], [0.07, 2.22, -0.38], [0.32, 0, 0.98]]}, {"site": "S1", "mean": -1.75, "tensor": [[-2.32, -0.14, -0.35], [-0.16, -1.46, -0.19], [-0.13, 0.11, -1.46]]}, {"site": "S2", "mean": -1.46, "tensor": [[-1.85, -0.48, -0.12], [-0.48, -1.91, 0.21], [0.06, 0.12, -0.62]]}]}, "measured": ["Measured: refractive index 2.6 (trechmannite, at 671 nm, lithium light).", "Measured: size of the birefringence 0.05 (trechmannite, at 589 nm)."], "ground_state": {"method": "r²SCAN", "program": "dft", "energy_above_hull_meV_per_atom": 0, "magnetic_order": "none"}, "notes_on_the_results": {"notes": ["The field's k-mesh was a little too coarse. So HSE06's response is corrected by two thirds of the change that r²SCAN shows from that mesh to a converged one, since HSE06's electronic permittivity changed by about that share in our tests. Uncorrected, the mean electronic permittivity is 6.94."]}, "run_times": {"this_property": ["HSE06 single point (24 atoms, 2×2×2 k-mesh): 17 s on 16 vCPUs (AMD EPYC).", "HSE06 DFPT permittivity and Born charges with their ground state, 2 runs (24 atoms): 11 min (2×2×2 k-mesh) and 38 min (28 k-points) on 32 vCPUs (AMD EPYC).", "r²SCAN DFPT permittivity and Born charges with their ground state, 2 runs (24 atoms): 2.2 min (2×2×2 k-mesh) and 4.2 min (28 k-points) on 16 vCPUs (AMD EPYC).", "r²SCAN DFPT permittivity and Born charges with their ground state (24 atoms, 28 k-points, further k-points of its own for the field's response): 52 s on 16 vCPUs (AMD EPYC).", "Together these used 28 vCPU-hours."]}}